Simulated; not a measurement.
{"formula": "Ba2TiGe2O8", "space_group": "P4bm", "property": "electronic permittivity and Born charges", "method": {"name": "HSE06 perturbation theory, with the ions held, on the structure from r²SCAN", "program": "dft", "known_error": "In our tests of HSE06 on 19 crystals without moments, the electronic permittivity was typically 2% from the measured one, and at worst 35% too low."}, "notes": ["The indices and the reflectance, at normal incidence, hold well below the gap and above the vibrations, and the polarisability is by Clausius and Mossotti's relation. A single permittivity is a mean over directions, and the single index and the reflectance follow from the mean electronic permittivity. The principal indices are listed lowest first, and the birefringence is their spread.", "Tensors have x along a and y in the plane of a and b, and a Born tensor is that of the atom at its site's listed position, with a row for each direction of the field. An element's sites are numbered in the structure's order.", "The structure's stability wasn't tested in HSE06.", "The remaining notes are on the crystal's structure and ground state.", "A measured crystal that otherwise matches it is reported with a distortion to a lower symmetry, which the calculated one lacks.", "In a wide-gap oxide of Ti, V, Nb, Ta, Mo or W, the gap in r²SCAN is typically 0 to 15% below the measured edge of absorption, by our tests."], "values": {"electronic_permittivity": 3.12, "refractive_index": 1.77, "principal_refractive_indices": [1.753, 1.773, 1.773], "birefringence": 0.02, "reflectance_below_the_gap": 0.077, "electronic_polarisability_Å3_per_formula_unit": 20.4, "electronic_permittivity_tensor": [[3.14, 0, 0], [0, 3.14, 0], [0, 0, 3.07]], "born_charges_e": [{"site": "Ba", "mean": 2.72, "tensor": [[2.72, 0.25, 0.04], [0.25, 2.72, 0.04], [0.05, 0.05, 2.72]]}, {"site": "Ti", "mean": 3.99, "tensor": [[4.51, -0.02, 0], [0.02, 4.51, 0], [0, 0, 2.97]]}, {"site": "Ge", "mean": 3.19, "tensor": [[3.34, -0.09, 0.04], [-0.09, 3.34, 0.04], [0.03, 0.03, 2.9]]}, {"site": "O1", "mean": -1.58, "tensor": [[-1.09, 0, 0], [0, -1.09, 0], [0, 0, -2.57]]}, {"site": "O2", "mean": -2.1, "tensor": [[-2.31, -0.78, 0], [-0.78, -2.31, 0], [0, 0, -1.67]]}, {"site": "O3", "mean": -1.81, "tensor": [[-1.68, -0.11, 0.01], [-0.11, -1.68, 0.01], [-0.01, -0.01, -2.08]]}, {"site": "O4", "mean": -2.13, "tensor": [[-1.81, -0.61, 0.15], [-0.63, -3.13, 0.05], [0.14, 0.09, -1.46]]}]}, "structure": {"cell": {"a": 8.762, "c": 5.366}, "sites": [["Ba", "4c", 0.172, 0.672, 0], ["Ti", "2a", 0, 0, 0.4425], ["Ge", "4c", 0.3681, 0.8681, 0.4784], ["O", "2a", 0, 0, 0.7568], ["O", "2b", 0.5, 0, 0.3416], ["O", "4c", 0.3729, 0.8729, 0.7971], ["O", "8d", 0.0807, 0.1985, 0.3297]], "relaxed_in": "r²SCAN", "starting_structure": "a calculated one from the Materials Project"}, "ground_state": {"method": "r²SCAN", "program": "dft", "energy_above_hull_meV_per_atom": 9, "magnetic_order": "none"}, "run_times": {"this_property": ["HSE06 single point (26 atoms, 8 k-points): 27 s on 16 vCPUs (AMD EPYC).", "HSE06 DFPT permittivity and Born charges with their ground state (26 atoms, 8 k-points): 5.0 min on 16 vCPUs (AMD EPYC).", "Together these used 87 vCPU-minutes."]}}